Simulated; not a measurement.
{"formula": "Rb2Li2SnO4", "space_group": "C2/m", "property": "Mössbauer parameters", "of": {"nucleus": "119Sn"}, "method": {"name": "r²SCAN", "program": "dft", "known_error": "In our tests its isomer shifts missed 27 measured ones by 0.12 mm/s on average, and its splittings were typically a quarter off, and too large for tin(II)."}, "notes": ["The parameters are for atoms at rest. Velocities are for the γ ray of 23.87 keV. The splitting has the sign of eQVzz, for the excited level's tabulated quadrupole moment Q of −132 mb (Stone, IAEA, INDC(NDS)-0833, 2021).", "The isomer shift is against CaSnO₃ or SnO₂, from the density at the nucleus by a straight line that is fitted to the measured shifts of 27 sites. How well it ranks similar crystals hasn't been tested.", "Spin–orbit coupling is left out, which can move the gradients at and beside Sn. In our tests it moved some heavy elements' by next to nothing, and Bi's in Bi₂Se₃ by over half.", "Where the asymmetry is near 1, the signs and Vzz's axis say little.", "The remaining notes are on the crystal's structure and ground state.", "The gap in r²SCAN is typically 20 to 30% too narrow, by our tests."], "structure": {"cell": {"a": 12.105, "b": 3.321, "c": 6.436, "beta": 109.05}, "sites": [["Rb", "4i", 0.1408, 0, 0.5618], ["Li", "4i", 0.3194, 0, 0.0142], ["Sn", "2a", 0, 0, 0], ["O", "4i", 0.181, 0, 0.1248], ["O", "4i", 0.4833, 0, 0.204]], "relaxed_in": "r²SCAN", "starting_structure": "a calculated one from the Alexandria database"}, "values": {"sites": {"Sn": {"isomer_shift_mm_per_s": 0.38, "quadrupole_splitting_mm_per_s": 1.06, "Vzz_1e21_V_per_m2": 11.1, "asymmetry": 1.0}}}, "ground_state": {"method": "r²SCAN", "program": "dft", "energy_above_hull_meV_per_atom": 18, "magnetic_order": "none"}, "notes_on_the_results": {"notes": ["At Sn the asymmetry is so near 1 that the quadrupole splitting and Vzz have no sign.", "By Löwdin's projections, Sn's valence shell holds 0.90 s and 1.59 p electrons, of which the p orbital along the axis of Vzz holds 0.53 electrons, and the two across it 0.53 each on average. These counts move charge from anions to cations, so they compare only between sites with like neighbours, and to about 0.03 electron. In our tests an imbalance of under 0.2 electron followed the gradient poorly. In a few test crystals an s electron was worth about +3.6 mm/s of shift, and a p electron −0.4."]}, "run_times": {"this_property": ["r²SCAN single point with electric field gradients (9 atoms, 360 k-points): 19 s on 4 vCPUs (Intel Xeon).", "r²SCAN single point (9 atoms, 360 k-points): 25 s on 4 vCPUs (Intel Xeon).", "Together these used 2.9 vCPU-minutes."]}}